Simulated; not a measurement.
{"formula": "NaEuPS4", "space_group": "P2_1/m", "property": "band gap", "method": {"name": "HSE06, without phonons or spin–orbit coupling", "program": "our DFT code", "known_error": "In our tests on three rock-salt chalcogenides of divalent europium, HSE06's gap was 1 to 1.5 eV narrower than the measured one, and we have no test on its other compounds."}, "notes": ["The least direct gap is taken within one spin.", "With divalent europium this gap depends on the code: VASP's is usually about 0.3 eV narrower than our DFT code's.", "HSE06 with spin–orbit coupling isn't set up here for magnets.", "Coordinates of k are in the reciprocal axes of the conventional cell.", "The remaining notes are on the crystal's structure and ground state.", "r²SCAN can make the volume of a compound of divalent Eu 5% too small.", "r²SCAN puts europium's filled 4f states too high, so the real gap may be much wider than r²SCAN's.", "r²SCAN can choose the wrong magnetic order, or give one to a crystal that really has none."], "caution": "The crystal's structure or ground state is in some doubt; see the notes after the results.", "structure": {"cell": {"a": 6.508, "b": 6.556, "c": 8.225, "beta": 104.73}, "sites": [["Na", "2e", 0.2309, 0.25, 0.0451], ["Eu", "2e", 0.2234, 0.25, 0.546], ["P", "2e", 0.7828, 0.25, 0.7059], ["S", "2e", 0.5763, 0.25, 0.853], ["S", "2e", 0.6377, 0.25, 0.4533], ["S", "4f", 0.0171, 0.5029, 0.2455]], "relaxed_in": "r²SCAN", "starting_structure": "a calculated one from the Open Quantum Materials Database"}, "values": {"band_gap_eV": 2.08, "gap_type": "indirect", "valence_top_at": "Γ", "conduction_bottom_at": "zone-boundary point k = (0.5, 0, 0)", "least_direct_gap_eV": 2.11, "least_direct_gap_at": "zone-boundary point k = (0.5, 0, 0)", "band_gap_with_spin_orbit_eV": null}, "ground_state": {"method": "r²SCAN", "program": "our DFT code", "energy_above_hull_meV_per_atom": 10, "band_gap_eV": 0.4, "magnetic_order": "ferromagnetic", "kind_of_order_is_decided_in_this_method": false}, "notes_on_the_results": {"notes": ["Both edges belong to the majority spin.", "The remaining notes are on the crystal's structure and ground state.", "The crystal lies 10 meV per atom above another structure of this formula, one from our own calculations in space group Ama2.", "The magnetic order is undecided, since the lowest states are too close to rank with confidence."]}, "run_times": {"this_property": ["Our DFT code, HSE06 single point with band energies (14 atoms, 24 k-points, bands at 5 k-points, spin-polarised): 33 s on 16 vCPUs (Intel Xeon)."]}}